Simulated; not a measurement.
{"formula": "NaYO2", "space_group": "C2/c", "property": "lattice thermal conductivity", "of": {"temperature_K": 300}, "method": {"name": "the phonons' Boltzmann equation with three-phonon, four-phonon and isotope scattering, and wave-like tunnelling between branches, on forces from r²SCAN", "program": "The DFT code, phono3py 4.13 and FourPhonon 1.3, with our own scripts for the force constants", "known_error": "In our test of r²SCAN near 300 K on 44 crystals that are bonded in three dimensions, it lay typically 13% above single crystals' measured values and 50% above polycrystals', and one in ten was off by a factor of 2."}, "notes": ["The conductivity is a mean over directions, for the perfect lattice as it is at 0 K, whether or not that survives to this temperature.", "The force constants were fitted to the forces in 86 randomly displaced supercells, with Born charges found by perturbation theory with r²SCAN.", "The strongest bonds set the cubic forces' share, which says little of a loosely held atom.", "The carriers' medians are weighted by the heat that each mode carries, and that of the free path needn't be the product of the other two. These medians follow whichever modes still carry the heat, so more scattering can raise them.", "Branches are counted from the lowest at each wavevector.", "The phonons' mesh has 378 wavevectors, and a listed mode's share of the heat is that of all its equivalent wavevectors together. The modes nearest Γ also stand for the longer waves that the mesh misses, so their shares, and those of the lowest frequencies, depend on the mesh. The four-phonon rates are sampled at random, so the lifetime and share of a mode that is scattered mostly that way can be far off.", "Tunnelling between branches is in the conductivity, and is left out of the shares of the heat and of the medians.", "An element's sites are numbered in the order in which the structure lists them.", "Wavevectors q are in the reciprocal axes of the conventional cell.", "The remaining notes are on the crystal's structure and ground state.", "The gap in r²SCAN is typically 20 to 30% too narrow, by our tests."], "structure": {"cell": {"a": 6.62, "b": 13.194, "c": 5.931, "beta": 122.95}, "sites": [["Na", "4e", 0, 0.0557, 0.25], ["Na", "4e", 0, 0.8196, 0.25], ["Y", "4e", 0, 0.3068, 0.25], ["Y", "4e", 0, 0.5673, 0.25], ["O", "8f", 0.2072, 0.4366, 0.2082], ["O", "8f", 0.2294, 0.3119, 0.7096]], "relaxed_in": "r²SCAN", "starting_structure": "a measured one from the Crystallography Open Database"}, "values": {"conductivity_W_per_m_K": 5.5, "conductivity_by_axis_W_per_m_K": {"a": 5.8, "b": 5.2, "c": 6.4}, "principal_conductivities_W_per_m_K": [4.9, 5.2, 6.5], "isotopically_pure_conductivity_W_per_m_K": 5.5, "conductivity_in_100_nm_grains_W_per_m_K": 3.9, "conductivity_by_axis_within_one_100_nm_grain_W_per_m_K": {"a": 3.8, "b": 3.7, "c": 4.5}, "frequency_below_which_heat_is_carried_in_100_nm_grains_cm-1": {"50%": 88, "90%": 260}, "percent_of_heat_by_the_lowest_three_branches_in_100_nm_grains": 58, "lattice_thermal_diffusivity_mm2_per_s": 2.2, "isochoric_heat_capacity_MJ_per_m3_K": 2.57, "heat_carriers": {"median_free_path_nm": 34, "median_speed_km_per_s": 3.6, "median_lifetime_ps": 9.2, "percent_of_heat_capacity_that_carries_half_the_heat": 0.68}, "frequency_below_which_heat_is_carried_cm-1": {"50%": 69, "90%": 225}, "percent_of_heat_by_frequency_cm-1": {"0 to 50": 27, "50 to 100": 43, "100 to 150": 12, "150 to 200": 6, "200 to 250": 5, "250 to 300": 3, "over 300": 4}, "percent_of_heat_by_branch": {"1": 19, "2": 32, "3": 20, "4": 2, "5": 1, "6": 2, "7 to 48": 24}, "modes_that_carry_the_most_heat": [{"branch": 3, "at": "q = (1/7, 0, −1/9)", "equivalent_wavevectors": 2, "frequency_cm-1": 53, "speed_km_per_s": 6.8, "lifetime_ps": 33, "percent_of_heat": 5.2}, {"branch": 2, "at": "q = (0, 0, 1/9)", "equivalent_wavevectors": 2, "frequency_cm-1": 29, "speed_km_per_s": 3.9, "lifetime_ps": 96, "percent_of_heat": 4.8}, {"branch": 2, "at": "q = (1/7, 1/3, −1/9)", "equivalent_wavevectors": 4, "frequency_cm-1": 47, "speed_km_per_s": 3.9, "lifetime_ps": 44, "percent_of_heat": 4.3}, {"branch": 2, "at": "q = (1/7, 1/3, 0)", "equivalent_wavevectors": 4, "frequency_cm-1": 47, "speed_km_per_s": 3.8, "lifetime_ps": 37, "percent_of_heat": 3.4}, {"branch": 3, "at": "q = (0, 1/3, 0)", "equivalent_wavevectors": 2, "frequency_cm-1": 61, "speed_km_per_s": 7.1, "lifetime_ps": 14, "percent_of_heat": 2.9}, {"branch": 3, "at": "q = (1/7, 0, 0)", "equivalent_wavevectors": 2, "frequency_cm-1": 54, "speed_km_per_s": 6.2, "lifetime_ps": 21, "percent_of_heat": 2.8}, {"branch": 1, "at": "q = (1/7, 0, −1/9)", "equivalent_wavevectors": 2, "frequency_cm-1": 29, "speed_km_per_s": 4.0, "lifetime_ps": 36, "percent_of_heat": 2.0}, {"branch": 1, "at": "q = (1/7, 1/3, −1/9)", "equivalent_wavevectors": 4, "frequency_cm-1": 42, "speed_km_per_s": 3.7, "lifetime_ps": 21, "percent_of_heat": 1.9}], "heat_capacity_weighted_anharmonic_linewidth_percent_of_frequency": 2.1, "cubic_forces_at_classical_thermal_displacements_percent_of_harmonic": 15, "four_phonon_percent_of_heat_carrying_phonons_scattering": 18, "tunnelling_percent_of_conductivity": 9}, "ground_state": {"method": "r²SCAN", "program": "dft", "energy_above_hull_meV_per_atom": 0, "magnetic_order": "none"}, "notes_on_the_results": {"notes": ["The direction of the lowest principal value lies 14° from the normal to b and c.", "The conductivity would be 35% higher without four-phonon scattering, and unchanged in the relaxation-time approximation.", "Our own correction for the longest sound waves, which phono3py's mesh samples poorly, gives 15% of the conductivity.", "The grains' walls are taken to scatter every phonon. The conductivity in grains includes 0.52 W/(m K) of tunnelling, which was calculated again with the walls' scattering added to the modes' widths. The values by axis within one grain include tunnelling.", "Tunnelling isn't calculated again for the mean values without four-phonon scattering and with one isotope of each element, but is held at 0.52 W/(m K).", "By the fitted force constants, the lowest optical mode at Γ is 98 cm⁻¹, moving the atoms mostly along c, with 87% of its kinetic energy on Na (85% on Na1); and the lowest mode of the waves that double the cell, at q = (1/2, 1/2, 0), is 73 cm⁻¹, with 68% of its kinetic energy on Y (40% on Y2 and 29% on Y1), 18% on O (11% on O1) and 14% on Na (13% on Na2). A mode can be low because its atoms are heavy, so these shares needn't show which atom is held most loosely.", "A separate calculation of its harmonic spectrum, by frozen waves, found no imaginary mode at its own wavevectors."]}, "run_times": {"this_property": ["Drawing of randomly displaced supercells: 2 s on 4 vCPUs (AMD EPYC).", "r²SCAN single point, 60 runs: from 6 s (80 atoms, 4 k-points) to 20 s (48 atoms, 18 k-points) on 16 vCPUs (AMD EPYC), summing to 9.5 min.", "r²SCAN single point, 30 runs: from 13 s (48 atoms, 4 k-points) to 22 s (48 atoms, 2×2×2 k-mesh) on 4 vCPUs (AMD EPYC), summing to 8.4 min.", "r²SCAN DFPT permittivity and Born charges with their ground state (16 atoms, 45 k-points, further k-points of its own for the field's response): 10 s on 16 vCPUs (AMD EPYC).", "phono3py and FourPhonon, phonon Boltzmann transport with three-phonon scattering and randomly sampled four-phonon processes, after a fit of force constants to given forces (16 atoms, 378 three-phonon q-points): 3.6 min on 16 vCPUs (AMD EPYC).", "Together these used 4.1 vCPU-hours."]}}